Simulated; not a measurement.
{"formula": "SrBi2Ta2O9", "space_group": "Aea2", "property": "effective masses", "method": {"name": "r²SCAN without spin–orbit coupling or phonons, as the bare bands' conductivity masses, averaged over each edge's carriers at 300 K", "program": "The DFT code and BoltzTraP2 26.3.1", "known_error": "We have no test on bands as narrow as its holes', whose masses depend strongly on the functional, and whose real carriers often hop as small polarons, while in our tests the electrons' masses of 12 semiconductors were 8% off HSE06's."}, "notes": ["A carrier's mass is the harmonic mean over directions.", "The distance to the next band is the least at one k-point, among the states within 0.1 eV of the edge.", "Values are capped at 50 mₑ. A heavier mass is only rough, and the interpolation's noise can make it far too light.", "Coordinates of k are in the reciprocal axes of the conventional cell."], "values": {"electron_mass_mₑ": 0.51, "electron_masses_by_direction_mₑ": {"along c": 0.33, "along a": 0.35, "along b": "over 50"}, "electron_density_of_states_mass_mₑ": 1.1, "effective_density_of_conduction_states_at_300_K_per_cm3": 2.9e+19, "conduction_bottom_at": "Γ", "distance_to_the_next_conduction_band_eV": 0.1, "hole_mass_mₑ": 3.3, "hole_masses_by_direction_mₑ": {"along a": 2.2, "along c": 2.5, "along b": 21}, "hole_density_of_states_mass_mₑ": 8.5, "effective_density_of_valence_states_at_300_K_per_cm3": 6.2e+20, "valence_top_at": "zone-boundary point k = (0.5, 0.5, 0.5)", "distance_to_the_next_valence_band_eV": 0.0}, "structure": {"cell": {"a": 5.554, "b": 25.159, "c": 5.585}, "sites": [["Sr", "4a", 0, 0, 0], ["Bi", "8b", -0.0065, 0.2003, 0.1081], ["Ta", "8b", -0.0004, 0.0833, 0.5016], ["O", "4a", 0, 0, 0.4866], ["O", "8b", -0.0113, 0.158, 0.477], ["O", "8b", 0.2384, 0.076, 0.2304], ["O", "8b", 0.2405, 0.4256, 0.2508], ["O", "8b", 0.2545, 0.2499, 0.8035]], "relaxed_in": "r²SCAN", "starting_structure": "a calculated one from the Open Quantum Materials Database"}, "ground_state": {"method": "r²SCAN", "program": "dft", "energy_above_hull_meV_per_atom": 5, "magnetic_order": "none"}, "notes_on_the_results": {"notes": ["Electrons, whose edge lies at Γ: 0.33 mₑ along c, 0.35 along a and 18000 along b, with a harmonic mean of 0.51. Their density-of-states mass, with all bands and valleys, is 1.09 mₑ. At the edge's own wavevector, the next band lies 0.11 eV higher. Among the states within 0.1 eV of the edge, that vertical distance falls to about 0.10 eV.", "Two bands meet at the valence top.", "The remaining notes are on the crystal's structure and ground state.", "The crystal lies 5 meV per atom above another structure of this formula, a measured one (COD 1525918) in space group Cmc2_1.", "Without spin–orbit coupling, a wide gap in r²SCAN of an oxide of Bi is typically within about 10% of the measured edge of absorption."]}, "run_times": {"this_property": ["r²SCAN single point with band energies, 6 runs (28 atoms, 32 k-points): from 21 s (bands at 35 k-points) to 2.2 min (bands at 320 k-points) on 16 vCPUs (AMD EPYC), summing to 8.8 min.", "r²SCAN single point with band energies (28 atoms, 32 k-points, bands at 1 k-point): 30 s on 4 vCPUs (AMD EPYC).", "BoltzTraP2, band interpolation and Boltzmann transport (28 atoms, 8 bands, 700 irreducible k-points): 15 s on 4 vCPUs (AMD EPYC).", "Together these used 2.4 vCPU-hours."]}}